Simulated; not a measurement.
{"formula": "Cs2NbBr4F2", "space_group": "C2/m", "property": "magnetic ordering temperature, exchange couplings and magnons", "method": {"name": "r²SCAN+rVV10 fit to collinear orders' energies, with a classical Monte Carlo", "program": "The DFT code and UppASD 6.0.2", "known_error": "On insulators in our tests, it came within a quarter of the measured ordering temperature for 8 of 17, and was mostly too high."}, "notes": ["The couplings are from the energies of collinear orders, with the relaxed crystal held. 14 runs were made, in cells of up to 36 atoms. The k-meshes have 12 to 24 points.", "The magnons are from linear spin-wave theory without anisotropy.", "The Curie–Weiss temperature is much rougher than an ordering temperature, and can have the wrong sign where couplings compete.", "A coupling's neighbours are the number of such pairs that an atom of its first site has, on average.", "With the same couplings, quantum spins S would have mean-field and Curie–Weiss temperatures (S + 1)/S times as large as these classical ones.", "The remaining notes are on the crystal's structure and ground state.", "Without a U, the gap in r²SCAN+rVV10 of a compound with moments on an open d shell can be several times too narrow.", "r²SCAN+rVV10 can choose the wrong magnetic order, or give one to a crystal that really has none."], "values": {"neel_temperature_K": 6.9, "mean_field_temperature_K": 12, "curie_weiss_temperature_K": -12, "model_keeps_the_order": true, "magnon_bandwidth_meV": 6.2, "fastest_magnon_speed_km_per_s": 5.1, "slowest_magnon_speed_km_per_s": 0.76, "mean_spins_with_what_they_induce_μB": {"Nb": 1.0}, "chief_couplings": [{"pair": "Nb–Nb", "distance_Å": 7.3, "neighbours": 2, "spins": "opposed", "J_meV": 0.0}, {"pair": "Nb–Nb", "distance_Å": 7.34, "neighbours": 2, "spins": "opposed", "J_meV": -0.04}, {"pair": "Nb–Nb", "distance_Å": 7.62, "neighbours": 4, "spins": "opposed", "J_meV": -0.75}]}, "structure": {"cell": {"a": 9.865, "b": 10.727, "c": 7.298, "beta": 132.2}, "sites": [["Cs", "4g", 0, 0.2109, 0], ["Nb", "2c", 0, 0, 0.5], ["Br", "4h", 0, 0.2444, 0.5], ["Br", "4i", 0.288, 0, 0.9741], ["F", "4i", 0.1468, 0, 0.4169]], "relaxed_in": "r²SCAN+rVV10", "starting_structure": "a calculated one, made by putting other elements into a structure from the Materials Project or the Crystallography Open Database and relaxing it with the learned potential PET-OMat"}, "ground_state": {"method": "r²SCAN+rVV10", "program": "dft", "energy_above_hull_meV_per_atom": 3, "magnetic_order": "antiferromagnetic"}, "notes_on_the_results": {"notes": ["They are fitted to E = −Σ J e·e over pairs of unit vectors, so a positive J favours parallel spins. There are 4 couplings, out to 7.6 Å, which take in those of longer bonds. Of the couplings, 1 is too small to tell from none, and taken as none. The fit misses the energies by 0.00 meV per spin, where those energies span 3.1 meV per spin.", "All of one atom's couplings add up to: Nb +3.10 meV. In such a sum each counts as positive where it favours this order. In the model, parallel spins lie 3.1 meV per spin above this order, with the structure held.", "In the model this order is stable against every small turn, so no spiral, canting or other order lies lower."]}, "run_times": {"this_property": ["r²SCAN+rVV10 single point, 14 runs (spin-polarised): from 5 s (18 atoms, 24 k-points) to 20 s (36 atoms, 12 k-points) on 16 vCPUs, summing to 2.3 min.", "UppASD, classical Heisenberg Monte Carlo temperature scan with the model's ground state and spin waves (2 spins and 8 couplings per cell, supercells of some thousands of spins): 21 s on 16 vCPUs (AMD EPYC).", "Together these used 42 vCPU-minutes."]}}